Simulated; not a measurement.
{"formula": "ZrPdZn4", "space_group": "P6/mmm", "property": "plasma frequency and Fermi velocity", "method": {"name": "r²SCAN", "program": "The DFT code and BoltzTraP2 26.3.1", "known_error": "In our tests on 28 metals, its plasma frequencies missed the measured ones by 13% in the median and were mostly too high, most of all in the magnets Fe and FeSn, at 1.7 and 2.6 times the measured."}, "notes": ["BoltzTraP2 interpolated the bands from 468 irreducible k-points. The sums over the Fermi surface are at 300 K, without spin–orbit coupling. The plasma frequency is Drude's, unscreened. All electrons are taken to have one mean free path λ, which isn't calculated. Correlations that make electrons heavier are left out."], "structure": {"cell": {"a": 4.27, "c": 5.855}, "sites": [["Zr", "1a", 0, 0, 0], ["Pd", "1b", 0, 0, 0.5], ["Zn", "4h", "1/3", "2/3", 0.269]], "relaxed_in": "r²SCAN", "starting_structure": "a calculated one from the Alexandria database"}, "values": {"plasma_frequency_eV": 4.38, "rms_fermi_velocity_1e5_m_per_s": 6.45, "resistivity_times_mean_free_path_1e-16_ohm_m2": 17.6, "lowest_plasma_frequency_eV": 4.17, "highest_plasma_frequency_eV": 4.77, "resistivity_times_mean_free_path_along_best_axis_1e-16_ohm_m2": 15.1, "resistivity_times_mean_free_path_along_worst_axis_1e-16_ohm_m2": 19.2}, "ground_state": {"method": "r²SCAN", "program": "dft", "energy_above_hull_meV_per_atom": 26, "magnetic_order": "none"}, "notes_on_the_results": {"notes": ["The plasma frequency is 4.17 eV in the ab plane and 4.77 along c, with a root mean square of 4.38. On their own k-mesh, these sums have 0.27 states per eV and atom at the Fermi level.", "The resistivity times λ is 19.2 × 10⁻¹⁶ Ω m² in the ab plane and 15.1 along c, with a harmonic mean of 17.6."]}, "run_times": {"this_property": ["r²SCAN single point with band energies, 4 runs (6 atoms, 567 k-points): from 7 s (bands at 80 k-points) to 16 s (bands at 320 k-points) on 4 vCPUs (AMD EPYC), summing to 51 s.", "r²SCAN single point with band energies (6 atoms, 567 k-points, bands at 468 k-points): 7 s on 16 vCPUs (AMD EPYC).", "BoltzTraP2, band interpolation and Boltzmann transport, 3 runs (6 atoms, 5 bands): from 9 s (80 irreducible k-points) to 15 s (468 irreducible k-points) on 4 vCPUs (Intel Xeon), summing to 34 s.", "Together these used 7.5 vCPU-minutes."]}}